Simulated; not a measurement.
{"series": "Core levels after adsorption of RuO4 on monoclinic HfO₂(-111)", "what_changes": "how the surface is ended", "about": "These values are gathered from the members' own records, and the series may have further members that aren't given here. A pair of members is compared in the methods that have both. The methods disagree on it if two put it in opposite orders, each by more than any stated margin, and it's otherwise too close to tell if one is within that margin. Signs are counted likewise. A percentage is null where the mean size is within the margin. Agreement between methods doesn't show that they're right.", "quantities": [{"quantity": "Ru 3d5/2 binding energy from the clean face's vacuum level, in eV", "methods_and_checks": ["Plane-wave PAW DFT in VASP 6.6.1, as the difference of total energies with and without a core hole, corrected on a surface for the hole's periodic images. Each functional takes the same structure, which r²SCAN+rVV10 in our DFT code relaxed, mostly from a learned potential's proposal. Each element's binding energies are tied to one measured line, so the functionals' agreement on their size shows little, and it's their changes between members that test them. The runs have a frozen core, and on our test molecules r²SCAN's 2p shifts of Al, Si, P and S were on average 6 to 7% larger than all-electron PySCF's, by up to 0.6 eV, and some metals' were off by as large a share or more. A small shift whose initial- and final-state parts nearly cancel can be off by a larger one. A member with unlike atoms of an element gives the sort that its note names. Unless the quantity names an element, that atom can be of another element from one member to the next, as the one that binds comes first. Outside metals each face has its own zero, its vacuum level, so a change of binding energy between faces includes that of their potentials, and spectra wouldn't show it as it stands. Members can differ in their site and coverage, and their own records have the known errors."], "members": [{"member": "fluorinated monoclinic HfO₂(-111), with 18.3 F per nm²", "note": "3d5/2 of Ru in RuO4, bonded to 4 O; its own record has a doubt; its sort is unchecked against measurements. Its energy was slow to settle, probably as electrons drifted into a level that the hole pulls down, so every functional's value may include some or all of that transfer. Its values, but for PBEsol's, are from a second start, which stops sooner, with less transfer of electrons, and where a transfer is real the first may be the better.", "HSE06": 296.03, "PBEsol": 294.37}, {"member": "hydroxylated monoclinic HfO₂(-111), with 2.3 terminal OH and 2.3 bridging OH per nm²", "note": "3d5/2 of Ru in RuO4, bonded to 4 O, and to 2 O of the surface; its own record has a doubt; its sort is unchecked against measurements. Its energy was slow to settle, probably as electrons drifted into a level that the hole pulls down, so every functional's value may include some or all of that transfer. Its values, but for PBEsol's, are from a second start, which stops sooner, with less transfer of electrons, and where a transfer is real the first may be the better.", "r²SCAN": 292.31, "HSE06": 293.09, "PBEsol": 291.5}, {"member": "hydroxylated monoclinic HfO₂(-111), with 2.3 terminal OH, 2.3 bridging OH and 2.3 H₂O per nm²", "note": "3d5/2 of Ru in RuO4, bonded to 4 O, and to 2 O of the surface; its own record has a doubt; its sort is unchecked against measurements. Its energy was slow to settle, probably as electrons drifted into a level that the hole pulls down, so every functional's value may include some or all of that transfer. Its values, but for PBEsol's, are from a second start, which stops sooner, with less transfer of electrons, and where a transfer is real the first may be the better.", "r²SCAN": 292.17, "HSE06": 293.01, "PBEsol": 291.34}]}, {"quantity": "shift from free RuO4's Ru bonded to 4 O, in eV", "methods_and_checks": ["Plane-wave PAW DFT in VASP 6.6.1, as the difference of total energies with and without a core hole, corrected on a surface for the hole's periodic images. Each functional takes the same structure, which r²SCAN+rVV10 in our DFT code relaxed, mostly from a learned potential's proposal. Each element's binding energies are tied to one measured line, so the functionals' agreement on their size shows little, and it's their changes between members that test them. The runs have a frozen core, and on our test molecules r²SCAN's 2p shifts of Al, Si, P and S were on average 6 to 7% larger than all-electron PySCF's, by up to 0.6 eV, and some metals' were off by as large a share or more. A small shift whose initial- and final-state parts nearly cancel can be off by a larger one. A member with unlike atoms of an element gives the sort that its note names. Unless the quantity names an element, that atom can be of another element from one member to the next, as the one that binds comes first. Outside metals each face has its own zero, its vacuum level, so a change of binding energy between faces includes that of their potentials, and spectra wouldn't show it as it stands. Members can differ in their site and coverage, and their own records have the known errors."], "members": [{"member": "fluorinated monoclinic HfO₂(-111), with 18.3 F per nm²", "note": "3d5/2 of Ru in RuO4, bonded to 4 O; counted from free RuO4's Ru bonded to 4 O; its own record has a doubt; its sort is unchecked against measurements. Its energy was slow to settle, probably as electrons drifted into a level that the hole pulls down, so every functional's value may include some or all of that transfer. Its values, but for PBEsol's, are from a second start, which stops sooner, with less transfer of electrons, and where a transfer is real the first may be the better.", "HSE06": -0.18, "PBEsol": -0.47}, {"member": "hydroxylated monoclinic HfO₂(-111), with 2.3 terminal OH and 2.3 bridging OH per nm²", "note": "3d5/2 of Ru in RuO4, bonded to 4 O, and to 2 O of the surface; counted from free RuO4's Ru bonded to 4 O; its own record has a doubt; its sort is unchecked against measurements. Its energy was slow to settle, probably as electrons drifted into a level that the hole pulls down, so every functional's value may include some or all of that transfer. Its values, but for PBEsol's, are from a second start, which stops sooner, with less transfer of electrons, and where a transfer is real the first may be the better.", "r²SCAN": -3.34, "HSE06": -3.12, "PBEsol": -3.34}, {"member": "hydroxylated monoclinic HfO₂(-111), with 2.3 terminal OH, 2.3 bridging OH and 2.3 H₂O per nm²", "note": "3d5/2 of Ru in RuO4, bonded to 4 O, and to 2 O of the surface; counted from free RuO4's Ru bonded to 4 O; its own record has a doubt; its sort is unchecked against measurements. Its energy was slow to settle, probably as electrons drifted into a level that the hole pulls down, so every functional's value may include some or all of that transfer. Its values, but for PBEsol's, are from a second start, which stops sooner, with less transfer of electrons, and where a transfer is real the first may be the better.", "r²SCAN": -3.48, "HSE06": -3.2, "PBEsol": -3.51}]}, {"quantity": "O 1s binding energy from the clean face's vacuum level, in eV", "methods_and_checks": ["Plane-wave PAW DFT in VASP 6.6.1, as the difference of total energies with and without a core hole, corrected on a surface for the hole's periodic images. Each functional takes the same structure, which r²SCAN+rVV10 in our DFT code relaxed, mostly from a learned potential's proposal. Each element's binding energies are tied to one measured line, so the functionals' agreement on their size shows little, and it's their changes between members that test them. The runs have a frozen core, and on our test molecules r²SCAN's 2p shifts of Al, Si, P and S were on average 6 to 7% larger than all-electron PySCF's, by up to 0.6 eV, and some metals' were off by as large a share or more. A small shift whose initial- and final-state parts nearly cancel can be off by a larger one. A member with unlike atoms of an element gives the sort that its note names. Unless the quantity names an element, that atom can be of another element from one member to the next, as the one that binds comes first. Outside metals each face has its own zero, its vacuum level, so a change of binding energy between faces includes that of their potentials, and spectra wouldn't show it as it stands. Members can differ in their site and coverage, and their own records have the known errors."], "members": [{"member": "fluorinated monoclinic HfO₂(-111), with 18.3 F per nm²", "note": "1s of O in RuO4, bonded to Ru, and to Hf of the surface; its own record has a doubt; its sort is unchecked against measurements. Its energy was slow to settle, probably as electrons drifted into a level that the hole pulls down, so every functional's value may include some or all of that transfer. Its values, but for PBEsol's, are from a second start, which stops sooner, with less transfer of electrons, and where a transfer is real the first may be the better.", "HSE06": 539.15}, {"member": "hydroxylated monoclinic HfO₂(-111), with 2.3 terminal OH and 2.3 bridging OH per nm²", "note": "1s of O in RuO4, bonded to Ru, and to Hf of the surface; its own record has a doubt; its sort is unchecked against measurements. Its energy was slow to settle, probably as electrons drifted into a level that the hole pulls down, so every functional's value may include some or all of that transfer.", "HSE06": 535.74, "PBEsol": 535.73}, {"member": "hydroxylated monoclinic HfO₂(-111), with 2.3 terminal OH, 2.3 bridging OH and 2.3 H₂O per nm²", "note": "1s of O in RuO4, bonded to Ru, and to Hf of the surface; its own record has a doubt; its sort is unchecked against measurements. Its energy was slow to settle, probably as electrons drifted into a level that the hole pulls down, so every functional's value may include some or all of that transfer.", "HSE06": 535.37, "PBEsol": 535.32}]}, {"quantity": "shift from free RuO4's O bonded to Ru, in eV", "methods_and_checks": ["Plane-wave PAW DFT in VASP 6.6.1, as the difference of total energies with and without a core hole, corrected on a surface for the hole's periodic images. Each functional takes the same structure, which r²SCAN+rVV10 in our DFT code relaxed, mostly from a learned potential's proposal. Each element's binding energies are tied to one measured line, so the functionals' agreement on their size shows little, and it's their changes between members that test them. The runs have a frozen core, and on our test molecules r²SCAN's 2p shifts of Al, Si, P and S were on average 6 to 7% larger than all-electron PySCF's, by up to 0.6 eV, and some metals' were off by as large a share or more. A small shift whose initial- and final-state parts nearly cancel can be off by a larger one. A member with unlike atoms of an element gives the sort that its note names. Unless the quantity names an element, that atom can be of another element from one member to the next, as the one that binds comes first. Outside metals each face has its own zero, its vacuum level, so a change of binding energy between faces includes that of their potentials, and spectra wouldn't show it as it stands. Members can differ in their site and coverage, and their own records have the known errors."], "members": [{"member": "fluorinated monoclinic HfO₂(-111), with 18.3 F per nm²", "note": "1s of O in RuO4, bonded to Ru, and to Hf of the surface; counted from free RuO4's O bonded to Ru; its own record has a doubt; its sort is unchecked against measurements. Its energy was slow to settle, probably as electrons drifted into a level that the hole pulls down, so every functional's value may include some or all of that transfer. Its values, but for PBEsol's, are from a second start, which stops sooner, with less transfer of electrons, and where a transfer is real the first may be the better.", "HSE06": -0.23}, {"member": "hydroxylated monoclinic HfO₂(-111), with 2.3 terminal OH and 2.3 bridging OH per nm²", "note": "1s of O in RuO4, bonded to Ru, and to Hf of the surface; counted from free RuO4's O bonded to Ru; its own record has a doubt; its sort is unchecked against measurements. Its energy was slow to settle, probably as electrons drifted into a level that the hole pulls down, so every functional's value may include some or all of that transfer.", "r²SCAN": -3.72, "HSE06": -3.64, "PBEsol": -3.69}, {"member": "hydroxylated monoclinic HfO₂(-111), with 2.3 terminal OH, 2.3 bridging OH and 2.3 H₂O per nm²", "note": "1s of O in RuO4, bonded to Ru, and to Hf of the surface; counted from free RuO4's O bonded to Ru; its own record has a doubt; its sort is unchecked against measurements. Its energy was slow to settle, probably as electrons drifted into a level that the hole pulls down, so every functional's value may include some or all of that transfer.", "r²SCAN": -4.12, "HSE06": -4.02, "PBEsol": -4.1}]}, {"quantity": "shift from the substrate's own line, of a surface atom that the species has changed, in eV", "methods_and_checks": ["Plane-wave PAW DFT in VASP 6.6.1, as the difference of total energies with and without a core hole, corrected on a surface for the hole's periodic images. Each functional takes the same structure, which r²SCAN+rVV10 in our DFT code relaxed, mostly from a learned potential's proposal. Each element's binding energies are tied to one measured line, so the functionals' agreement on their size shows little, and it's their changes between members that test them. The runs have a frozen core, and on our test molecules r²SCAN's 2p shifts of Al, Si, P and S were on average 6 to 7% larger than all-electron PySCF's, by up to 0.6 eV, and some metals' were off by as large a share or more. A small shift whose initial- and final-state parts nearly cancel can be off by a larger one. A member with unlike atoms of an element gives the sort that its note names. Unless the quantity names an element, that atom can be of another element from one member to the next, as the one that binds comes first. Outside metals each face has its own zero, its vacuum level, so a change of binding energy between faces includes that of their potentials, and spectra wouldn't show it as it stands. Members can differ in their site and coverage, and their own records have the known errors."], "members": [{"member": "fluorinated monoclinic HfO₂(-111), with 18.3 F per nm²", "note": "4f7/2 of surface Hf bonded to 3 O and 4 F, and to O of the species; its sort is unchecked against measurements", "r²SCAN": 1.03, "HSE06": 1.06, "PBEsol": 0.98}, {"member": "hydroxylated monoclinic HfO₂(-111), with 2.3 terminal OH and 2.3 bridging OH per nm²", "note": "4f7/2 of surface Hf bonded to 6 O, and to O of the species; its sort is unchecked against measurements", "r²SCAN": -0.03, "HSE06": -0.02, "PBEsol": -0.03}, {"member": "hydroxylated monoclinic HfO₂(-111), with 2.3 terminal OH, 2.3 bridging OH and 2.3 H₂O per nm²", "note": "4f7/2 of surface Hf bonded to 6 O, and to O of the species; its sort is unchecked against measurements", "r²SCAN": 0.09, "HSE06": 0.13, "PBEsol": 0.08}], "agreement": {"margin": 0.1, "all methods": {"on_each_member's_sign": {"agree": 1, "disagree": 0, "too_close_to_tell": 2}, "on_each_pair's_order": {"agree": 3, "disagree": 0}}, "HSE06 against r²SCAN": {"on_each_member's_sign": {"agree": 1, "disagree": 0, "too_close_to_tell": 2}, "on_each_pair's_order": {"agree": 3, "disagree": 0}, "mean_difference": 0.0267, "mean_absolute_difference_as_percent_of_the_mean_size": 7.0, "mean_absolute_difference_in_changes_between_members_as_percent_of_their_mean_size": 2.8}, "PBEsol against r²SCAN": {"on_each_member's_sign": {"agree": 1, "disagree": 0, "too_close_to_tell": 2}, "on_each_pair's_order": {"agree": 3, "disagree": 0}, "mean_difference": -0.02, "mean_absolute_difference_as_percent_of_the_mean_size": 5.2, "mean_absolute_difference_in_changes_between_members_as_percent_of_their_mean_size": 4.7}}}]}